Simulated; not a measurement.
{"formula": "VAs", "space_group": "Cmcm", "property": "pair of antisites", "of": {"defect": "As and V on each other's sites", "charge": 0}, "method": {"name": "r²SCAN supercell, relaxed in a fixed cell", "program": "dft", "known_error": "It wasn't checked against measurement; in our tests larger cells changed it by up to 0.52 eV, and may change it by more where the two atoms aren't neighbours or leave their sites."}, "notes": ["Two nearby atoms of unlike elements, from among As and V, were exchanged in an antiferromagnetic supercell of 48 atoms that repeats every 9.4 Å, and all atoms were relaxed in the fixed cell.", "The remaining notes are on the crystal's structure and ground state.", "A non-collinear magnetic order, of which none was calculated, may be lower.", "r²SCAN can give a metal moments that are too large, or that the real one lacks, and can choose the wrong order.", "r²SCAN's large moments on V made several metals' volumes over 5% too large in our tests."], "caution": "Some of these results are doubtful; see the notes after them.", "values": {"energy_to_exchange_two_nearby_atoms_eV": 6.72}, "structure": {"cell": {"a": 3.453, "b": 6.127, "c": 6.186}, "sites": [["V", "4a", 0, 0, 0], ["As", "4c", 0, 0.3328, 0.25]], "relaxed_in": "r²SCAN", "starting_structure": "a calculated one from the Materials Project"}, "ground_state": {"method": "r²SCAN", "program": "dft", "energy_above_hull_meV_per_atom": 0, "magnetic_order": "antiferromagnetic"}, "notes_on_the_results": {"notes": ["Those differ slightly, which adds to the error of any difference between the runs, and can by itself fail a check.", "The cheapest pair that stays exchanged is As–V (4.30 Å), whose exchange takes 6.72 eV.", "The mean distance to the atoms that were nearest to each site goes from 2.54 to 2.84 Å with V on As's site (6 V, which end at 2.51 to 3.45 Å) and from 2.54 to 2.67 Å with As on V's site (6 As, which end at 2.40 to 2.96 Å). Those atoms are each site's nearest before the swap, and needn't be so afterwards. The distances that shorten by 0.4 Å or more, to under 3.6 Å, are 2 As–V from 3.48 to 2.59 Å, 1 As–V from 3.09 to 2.63 Å, 1 V–V from 4.30 to 3.26 Å, 2 As–V from 3.68 to 2.98 Å and 1 As–V from 4.30 to 3.57 Å. One V atom moves by 1.1 Å.", "The exchanged atoms' moments: V −1.5 μB, against −1.6 on its own site. Each is counted in a sphere whose size follows the atom's shortest bond, so part of a change can come from that. It has a net moment of 6.04 μB.", "A learned potential (PET-OMat) finds the crystal itself ready to distort, which may be its own error, so DFT started from the undistorted crystal. Other minima weren't looked for, and one may be lower. Also relaxed: As–V (4.37 Å), 0.09 eV higher. As–V (2.56 Å) and As–V (2.53 Å) don't count, since on relaxing one of the two atoms goes back to its own site. But the exchange of As–V (2.56 Å) then leaves another defect, with an atom of V 2.2 Å from the nearest V site. That takes only about 3.5 eV, on the relaxation's k-points and with no further check, so the crystal may disorder more easily than its swap suggests.", "The remaining notes are on the crystal's structure and ground state.", "The crystal's relaxation moved far from the starting structure.", "The crystal's relaxation began in space group Pnma with 8 atoms in the primitive cell, and ended within 0.03 Å of the higher symmetry of space group Cmcm."]}, "run_times": {"this_property": ["The learned potential PET-OMat, relaxations of a supercell with an antisite pair, 2 runs (48 atoms, 2 defect positions): 22 to 40 s each on 16 vCPUs.", "r²SCAN relaxation in a fixed cell, 2 runs (48 atoms, 24 k-points, spin-polarised): 2.0 min (4 steps) and 11 min (17 steps) on 16 vCPUs (AMD EPYC).", "r²SCAN single point, 9 runs (spin-polarised): from 69 s (48 atoms, 24 k-points) to 8.6 min (48 atoms, 180 k-points) on 16 vCPUs, summing to 27 min.", "r²SCAN single point (8 atoms, 144 k-points, spin-polarised): 26 s on 4 vCPUs (AMD EPYC).", "r²SCAN relaxation in a fixed cell, with its SCF unconverged, 3 runs (48 atoms, 24 k-points, spin-polarised): from 63 min (9 steps) to 81 min (10 steps) on 16 vCPUs (AMD EPYC), summing to 3.5 h.", "r²SCAN relaxation in a fixed cell, 3 runs (48 atoms, 24 k-points, spin-polarised): from 2.8 h (13 steps) to 4.9 h (31 steps) on 32 vCPUs (AMD EPYC), summing to 13 h.", "Together these used 468 vCPU-hours.", "Its runs, timed or not, include those on the perfect crystal."]}}